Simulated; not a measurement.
{"formula": "BiSc(BO3)2", "space_group": "R-3", "property": "lattice thermal conductivity", "of": {"temperature_K": 600}, "method": {"name": "the phonons' Boltzmann equation with three-phonon, four-phonon and isotope scattering, and wave-like tunnelling between branches, on forces from r²SCAN", "program": "The DFT code, phono3py 4.13 and FourPhonon 1.3, with our own scripts for the force constants", "known_error": "In our test of r²SCAN near 300 K on 7 crystals with such strongly damped phonons, it was typically a factor of 1.4 from the measured value, and mostly too low."}, "notes": ["The crystal is taken as perfectly ordered, and any mixing of its elements on one kind of site, as in a solid solution, would usually lower the conductivity, and greatly if their masses differ widely.", "The conductivity is a mean over directions, for the perfect lattice as it is at 0 K, whether or not that survives to this temperature.", "The force constants were fitted to the forces in 142 randomly displaced supercells, with Born charges found by perturbation theory with r²SCAN.", "The strongest bonds set the cubic forces' share, which says little of a loosely held atom.", "The carriers' medians are weighted by the heat that each mode carries, and that of the free path needn't be the product of the other two. These medians follow whichever modes still carry the heat, so more scattering can raise them.", "Branches are counted from the lowest at each wavevector.", "The phonons' mesh has 1,089 wavevectors, and a listed mode's share of the heat is that of all its equivalent wavevectors together. The modes nearest Γ also stand for the longer waves that the mesh misses, so their shares, and those of the lowest frequencies, depend on the mesh. The four-phonon rates are sampled at random, so the lifetime and share of a mode that is scattered mostly that way can be far off.", "Tunnelling between branches is in the conductivity, and is left out of the shares of the heat and of the medians.", "The grains' walls are taken to scatter every phonon. The values by axis within one grain have the bulk crystal's tunnelling.", "Wavevectors q are in the reciprocal axes of the conventional cell.", "The vibrations are calculated without spin–orbit coupling, which can shift them with such heavy atoms.", "The remaining notes are on the crystal's structure and ground state.", "With spin–orbit coupling a gap in r²SCAN is usually too narrow, so it needn't be nearer the real one than the gap without."], "caution": "Some of these results are doubtful; see the notes after them.", "values": {"conductivity_W_per_m_K": 2.7, "conductivity_by_axis_W_per_m_K": {"a": 2.9, "b": 2.9, "c": 2.1}, "isotopically_pure_conductivity_W_per_m_K": 2.7, "conductivity_in_100_nm_grains_W_per_m_K": 2.3, "conductivity_by_axis_within_one_100_nm_grain_W_per_m_K": {"a": 2.6, "b": 2.6, "c": 1.8}, "frequency_below_which_heat_is_carried_in_100_nm_grains_cm-1": {"50%": 76, "90%": 346}, "percent_of_heat_by_the_lowest_three_branches_in_100_nm_grains": 59, "lattice_thermal_diffusivity_mm2_per_s": 0.85, "isochoric_heat_capacity_MJ_per_m3_K": 3.11, "heat_carriers": {"median_free_path_nm": 6.0, "median_speed_km_per_s": 2.7, "median_lifetime_ps": 2.5, "percent_of_heat_capacity_that_carries_half_the_heat": 1.3}, "frequency_below_which_heat_is_carried_cm-1": {"50%": 63, "90%": 314}, "percent_of_heat_by_frequency_cm-1": {"0 to 50": 39, "50 to 100": 26, "100 to 150": 6, "150 to 200": 8, "200 to 250": 6, "250 to 300": 4, "300 to 350": 3, "350 to 400": 2, "400 to 450": 2, "over 450": 4}, "percent_of_heat_by_branch": {"1": 26, "2": 23, "3": 17, "4": 3, "5": 4, "6": 4, "7 to 30": 24}, "modes_that_carry_the_most_heat": [{"branch": 2, "at": "q = (1/11, 0, 0)", "equivalent_wavevectors": 6, "frequency_cm-1": 28, "speed_km_per_s": 4.1, "lifetime_ps": 21, "percent_of_heat": 6.6}, {"branch": 1, "at": "q = (1/11, 0, 0)", "equivalent_wavevectors": 6, "frequency_cm-1": 22, "speed_km_per_s": 3.4, "lifetime_ps": 17, "percent_of_heat": 3.6}, {"branch": 3, "at": "q = (1/11, 0, 0)", "equivalent_wavevectors": 6, "frequency_cm-1": 50, "speed_km_per_s": 6.5, "lifetime_ps": 4.6, "percent_of_heat": 3.5}, {"branch": 3, "at": "q = (0, 0, 1/3)", "equivalent_wavevectors": 2, "frequency_cm-1": 36, "speed_km_per_s": 5.1, "lifetime_ps": 17, "percent_of_heat": 3.0}, {"branch": 1, "at": "q = (0, 1/11, 1/3)", "equivalent_wavevectors": 6, "frequency_cm-1": 30, "speed_km_per_s": 3.2, "lifetime_ps": 18, "percent_of_heat": 3.0}, {"branch": 2, "at": "q = (1/11, 0, 1/3)", "equivalent_wavevectors": 6, "frequency_cm-1": 29, "speed_km_per_s": 2.9, "lifetime_ps": 20, "percent_of_heat": 2.6}, {"branch": 1, "at": "q = (1/11, 0, 1/3)", "equivalent_wavevectors": 6, "frequency_cm-1": 26, "speed_km_per_s": 2.6, "lifetime_ps": 22, "percent_of_heat": 2.4}, {"branch": 2, "at": "q = (0, 1/11, 1/3)", "equivalent_wavevectors": 6, "frequency_cm-1": 39, "speed_km_per_s": 3.8, "lifetime_ps": 7.4, "percent_of_heat": 1.7}], "heat_capacity_weighted_anharmonic_linewidth_percent_of_frequency": 5.4, "cubic_forces_at_classical_thermal_displacements_percent_of_harmonic": 20, "four_phonon_percent_of_heat_carrying_phonons_scattering": 16, "tunnelling_percent_of_conductivity": 27}, "structure": {"cell": {"a": 4.949, "c": 16.133}, "sites": [["Bi", "3a", 0, 0, 0], ["Sc", "3b", 0, 0, 0.5], ["B", "6c", 0, 0, 0.2438], ["O", "18f", 0.0341, 0.2937, 0.2448]], "relaxed_in": "r²SCAN", "starting_structure": "a calculated one, made by putting other elements into a structure from the Materials Project or the Crystallography Open Database and relaxing it with the learned potential PET-OMat"}, "ground_state": {"method": "r²SCAN", "program": "dft", "energy_above_hull_meV_per_atom": 0, "magnetic_order": "none"}, "notes_on_the_results": {"notes": ["The conductivity would be 15% higher without four-phonon scattering, and unchanged in the relaxation-time approximation.", "Our own correction for the longest sound waves, which phono3py's mesh samples poorly, gives 9% of the conductivity.", "Tunnelling isn't calculated again for the mean values without four-phonon scattering, with one isotope of each element and in grains, but is held at 0.71 W/(m K).", "By the fitted force constants, the lowest optical mode at Γ is 116 cm⁻¹, moving the atoms mostly perpendicular to c, with 45% of its kinetic energy on O, 37% on Bi and 12% on Sc; and the lowest mode of the waves that double the cell, at q = (0, 1/2, 1), is 34 cm⁻¹, moving the atoms mostly perpendicular to c, with 55% of its kinetic energy on Bi, 30% on O and 11% on Sc. Under 40 cm⁻¹ the fit can be off by tens of cm⁻¹, and can hide a weak instability.", "At 600 K its phonons are strongly damped. Heat then also shifts their frequencies, which is left out, and can change the value by a third or more.", "A separate calculation of its harmonic spectrum, by frozen waves, found no imaginary mode at its own wavevectors.", "The remaining notes are on the crystal's structure and ground state.", "Without spin–orbit coupling, a wide gap in r²SCAN of an oxide of Bi is typically within about 10% of the measured edge of absorption."]}, "run_times": {"this_property": ["Drawing of randomly displaced supercells: 2 s on 4 vCPUs (AMD EPYC).", "r²SCAN single point, 142 runs: from 7 s (30 atoms, 2×2×2 k-mesh) to 26 s (50 atoms, 2×2×2 k-mesh) on 4 vCPUs (AMD EPYC), summing to 35 min.", "r²SCAN single point, 4 runs (50 atoms, 12 k-points): 9 to 14 s each on 16 vCPUs (AMD EPYC), summing to 45 s.", "r²SCAN DFPT permittivity and Born charges with their ground state (10 atoms, 98 k-points, further k-points of its own for the field's response): 6 s on 16 vCPUs (AMD EPYC).", "phono3py and FourPhonon, phonon Boltzmann transport with three-phonon scattering and randomly sampled four-phonon processes, after a fit of force constants to given forces (10 atoms, 1,089 three-phonon q-points): 4.1 min on 16 vCPUs (AMD EPYC).", "Together these used 3.6 vCPU-hours."]}}